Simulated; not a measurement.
{"formula": "TaFeIrPt", "space_group": "Pmmm", "property": "Bader charges", "method": {"name": "r²SCAN, with Bader's analysis of the density", "program": "our DFT code", "known_error": "In our tests on over 100 crystals, our DFT code's and VASP's mean charges of an element differed by 0.01 e in the median, and by about 0.3 e at most, in perchlorates, where our DFT code's match a calculation with all the electrons."}, "notes": ["A Bader charge is not an oxidation state: in a salt it's usually smaller, and in an alloy it also counts how the atoms share the space.", "Our own script averages the atoms' charges, and gives any maximum of the density on a bond between two like atoms of a non-metal or metalloid to those atoms.", "Electrons between the atoms, as in an electride, count as an atom's unless the density has a maximum there.", "The values leave out spin–orbit coupling.", "The remaining notes are on the crystal's structure and ground state.", "r²SCAN puts the magnetic metals Cr, Fe and Co too low in energy beside many of their compounds, so one that has been made can seem unstable, most of all where that element is among its competing phases.", "r²SCAN can give a metal moments that are too large, or that the real one lacks, and can choose the wrong order."], "values": {"mean_charges_e": {"Ta": 1.59, "Fe": 0.4, "Ir": -0.95, "Pt": -1.04}, "mean_basin_volumes_Å3": {"Ta": 12.1, "Fe": 10.7, "Ir": 17.7, "Pt": 17.8}}, "structure": {"cell": {"a": 3.847, "b": 3.838, "c": 3.945}, "sites": [["Ta", "1a", 0, 0, 0], ["Fe", "1d", 0.5, 0, 0.5], ["Ir", "1f", 0.5, 0.5, 0], ["Pt", "1g", 0, 0.5, 0.5]], "relaxed_in": "r²SCAN", "starting_structure": "a calculated one from the Alexandria database"}, "ground_state": {"method": "r²SCAN", "program": "our DFT code", "energy_above_hull_meV_per_atom": 42, "magnetic_order": "ferromagnetic"}, "run_times": {"this_property": ["Our DFT code, r²SCAN single point with Bader charges (4 atoms, 3,456 k-points, spin-polarised): 46 s on 16 vCPUs (AMD EPYC)."]}}